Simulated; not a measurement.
{"formula": "CaGa2GeO6", "space_group": "C2/c", "property": "lattice thermal conductivity", "of": {"temperature_K": 300}, "method": {"name": "harmonic phonons by finite displacements in r²SCAN", "program": "Our DFT code for the forces and phonopy 4.13 for the interpolation, with our own scripts for the force constants and sums", "known_error": "In our tests of r²SCAN, 11 of 136 crystals with a measured structure had an imaginary mode, and in 7 crystals whose lowest mode was at 20i to 73i cm⁻¹, VASP's lay within 9 cm⁻¹ of it."}, "notes": ["The remaining notes are on the crystal's structure and ground state.", "The gap in r²SCAN is typically 20 to 30% too narrow, by our tests."], "values": {"conductivity_W_per_m_K": null}, "structure": {"cell": {"a": 8.932, "b": 10.875, "c": 5.921, "beta": 115.54}, "sites": [["Ca", "4e", 0, 0.1043, 0.25], ["Ga", "8f", 0.132, 0.4216, 0.1642], ["Ge", "4e", 0, 0.8087, 0.25], ["O", "8f", 0.0987, 0.2581, 0.0459], ["O", "8f", 0.1221, 0.4402, 0.4727], ["O", "8f", 0.1279, 0.084, 0.6896]], "relaxed_in": "r²SCAN", "starting_structure": "a calculated one from the Alexandria database"}, "ground_state": {"method": "r²SCAN", "program": "our DFT code", "energy_above_hull_meV_per_atom": 91, "magnetic_order": "none"}, "notes_on_the_results": {"notes": ["No conductivity was calculated, since the Boltzmann equation needs every phonon to be real.", "There are imaginary modes at 2 of the 6 wavevectors that were calculated. The lowest calculated mode is 36i cm⁻¹ at Γ. It has 67% of its kinetic energy on Ca and 23% on O. Ca moves furthest. So the crystal would distort at 0 K, unless zero-point motion prevents it. Heat can make such a structure stable, which harmonic phonons can't show. The interpolation between the waves goes down to 50i cm⁻¹, which may be its own error."]}, "run_times": {"this_property": ["Our DFT code, r²SCAN single point (20 atoms, 96 k-points): 26 s on 4 vCPUs (AMD EPYC).", "Our DFT code, r²SCAN single point, 141 runs: from 9 s (20 atoms, 96 k-points) to 36 s (40 atoms, 48 k-points) on 16 vCPUs (AMD EPYC), summing to 54 min.", "Our DFT code, r²SCAN DFPT permittivity and Born charges with their ground state (20 atoms, 36 k-points, further k-points of its own for the field's response): 23 s on 16 vCPUs (AMD EPYC).", "phonopy, phonon spectrum and thermal properties from given force constants (20 atoms): 7 s on 4 vCPUs (AMD EPYC).", "phonopy, phonon density of states from given force constants (20 atoms): 3 s on 4 vCPUs (AMD EPYC).", "Together these used 15 vCPU-hours."]}}